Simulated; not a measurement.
{"formula": "TiNbMoCo", "space_group": "F-43m", "property": "magnetocrystalline anisotropy and orbital moments", "method": {"name": "r²SCAN with spin–orbit coupling, in the projected form, by second variation, summed by tetrahedra", "program": "dft", "known_error": "On 20 ferromagnetic metals in our tests, given their measured structures and orders, it had the measured easy direction for 16 and the anisotropy constant within a factor of two for 10, but another order can reverse its sign. r²SCAN has no unique form for spins that can tilt. On 60 random magnets with small cells, in the DFT code but with smearing, older PAW data and coarser k-meshes, the spin–orbit part in its multicollinear form, which we trust less, differed from the projected form's by a median of 21%, and had the other sign for 6. In the projected form, second variation came within 10% of self-consistent runs for 56 of the 58 of those that had both."}, "notes": ["The anisotropy is for 0 K, and includes the dipolar energy. We haven't tested the orbital moments against measurements.", "The remaining notes are on the crystal's structure and ground state.", "r²SCAN puts the magnetic metals Cr, Fe and Co too low in energy beside many of their compounds, so one that has been made can seem unstable, most of all where that element is among its competing phases.", "r²SCAN can give a metal moments that are too large, or that the real one lacks, and can choose the wrong order."], "values": {"anisotropy_constant_MJ_per_m3": -0.29, "anisotropy_energy_meV_per_magnetic_atom": -0.11, "easy_plane_at_right_angles_to": "c", "direction_is_clear_of_the_k_point_error": true, "orbital_moments_μB": {"spins along c": {"Mo": -0.002, "Co": 0.053}, "spins along a": {"Mo": -0.002, "Co": 0.053}}}, "structure": {"cell": {"a": 6.215}, "sites": [["Ti", "4a", 0, 0, 0], ["Nb", "4b", 0.5, 0.5, 0.5], ["Mo", "4c", 0.25, 0.25, 0.25], ["Co", "4d", 0.75, 0.75, 0.75]], "relaxed_in": "r²SCAN", "starting_structure": "a calculated one from the Alexandria database"}, "ground_state": {"method": "r²SCAN", "program": "dft", "energy_above_hull_meV_per_atom": 107, "magnetic_order": "antiferromagnetic"}, "notes_on_the_results": {"notes": ["In the calculated order, spins are opposed in 2/3 of the Co–Co pairs at 4.39 Å and in none at 6.21 Å. The real crystal's pattern can be another.", "Spin–orbit coupling is added to the collinear state by second variation. In r²SCAN the spin moments within atomic spheres are Mo ±0.09, Co ±1.29 μB.", "The spins lie in the plane at right angles to c. Along c they cost 0.108 meV per magnetic atom more, so K = −0.289 MJ/m³, to within about 0.005 from the k-points and how they are summed. The order has less symmetry than the crystal, and this is for the domain whose spins are reversed by the shortest step along [011] and kept by that along [110].", "In meV per magnetic atom, the energy along a less that along c is made of −0.102 from spin–orbit coupling in second variation with smearing, −0.002 from removing the smearing and −0.004 from the dipolar fields between the atoms (without a sample's shape). Half the change in each element's spin–orbit energy is Ti +0.017, Nb +0.033, Mo −0.142, Co −0.008. That splits what two elements cause together equally between them, and would add up to the first part if second order were exact.", "Orbital moments are means over a site's atoms, projected on orthogonalised (Löwdin) atomic orbitals, in second variation, and positive where parallel to the atom's spin.", "The dipolar part is summed over the spin density of the run without spin–orbit coupling. It leaves out each atom's field on itself, taking an atom to be all the points that lie nearest to it.", "In its projected form, r²SCAN sees the spin density only along the direction that is being tested, so a tilt of the spins away from that direction has no exchange field.", "The finest k-mesh has 3,456 points. The directions' energies are summed on it by tetrahedra, which have no smearing but converge more slowly with the k-mesh. The density, the spin and orbital moments and the elements' shares have a Gaussian smearing of 0.1 eV. The PAW data and the cutoff, of 561 eV, are the defaults of the DFT code."]}, "run_times": {"this_property": ["r²SCAN single point (8 atoms, 432 k-points, spin-polarised): 2.4 min on 4 vCPUs (Intel Xeon).", "NumPy and SciPy, dipolar sum over the spin density: 6 s on 4 vCPUs (Intel Xeon).", "r²SCAN single point with force-theorem magnetic anisotropy, continued from the converged state (8 atoms, 432 k-points, 3,456-point k-mesh for the non-self-consistent bands, spin-polarised): 11 min on 4 vCPUs (Intel Xeon).", "Together these used 55 vCPU-minutes."]}}